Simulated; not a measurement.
{"film": "amorphous InGaZnO₄", "defect": "one added H", "series": "Added H atoms in amorphous InGaZnO₄, from site to site", "method": "Plane-wave PAW DFT in our DFT code, at the one k-point (¼, ¼, ¼) and at the film's own fixed lattice. r²SCAN found the structures, with the middle of a smooth cutoff at 330 eV in the searches and then at 540 eV. HSE06, DD-PBE0 and HISS are single points at those structures, at 510 eV. DD-PBE0 has 1/ε∞ = 0.276 of exact exchange, by the film's calculated ε∞, and HISS is a double range-separated hybrid. An even number of electrons was relaxed without spin, and then tested for a lower magnetic state in r²SCAN, but in the hybrids only at saddles with a narrow gap. \"HSE06, relaxed\" is no single point, but has each structure converged again in HSE06. At each charge DFT relaxed starting structures about the site, and for a full shell that stayed there a learned potential proposed more. The lowest form at the site was taken, which needn't be the lowest in the cell. Where hops were searched, it then settled, step by step, into any lower minimum that it reaches with its electrons kept, either over less than 0.2 eV or, if that minimum is no hop away, by a way no higher than its lowest hop. Values are for the settled form unless they say otherwise. H was searched throughout one sphere, of radius 3.5 Å about an O, so its forms lie at different places. At +1 it's a hydroxyl. At −1 it was searched as H⁻ on metal, and separately as a hydroxyl beside two electrons that metals trap within 4.2 Å of the H, and a level takes the lower of those in each method unless it says otherwise. That second search mostly began by drawing two metals together as the O between them made way. It had no learned potential, hops or settling, so how fast its form arises is unknown, and charge 0 wasn't started from it. A hop moves an O or H by over 1.5 Å to another site, or changes what an H is bonded to. It keeps any trapped electrons at every minimum and saddle on its way, and in r²SCAN has a barrier back of at least 0.15 eV. Its barrier is r²SCAN's highest saddle over the start, with no zero-point energy or correction for images. Where it has several, those within 0.1 eV of that one were tested too, and some lower ones, as where its prefactor is large. Its rate adds the waiting time over any of them that lengthens the wait by a quarter or more in some method. An untested one may still be the slowest. A rate is along that one way, and counts no time in any minimum but the start. A hop's end may fall further. A single hop may be undone, so these aren't the activation energies of diffusion. Climbing-image nudged elastic bands (NEBs) ran towards the likeliest neighbouring minima. A saddle was sought at each hump, and any that converged was relaxed down both sides, until saddles, or NEBs with no hump, joined the two ends, or a few rounds had run. The lowest hops found are given, with each sort of end in turn. Rates are from harmonic transition-state theory with quantum modes and no thermal expansion, times Skodje and Truhlar's tunnelling factor for a parabolic barrier. A prefactor is one saddle's rate divided by exp(−barrier/kT), so it includes the zero-point energy, which the barrier leaves out. Every method's rate has r²SCAN's prefactor, in which any other mode within 15 cm⁻¹ of zero counts as 15. The modes are the whole cell's, at the lower cutoff. Structures and charges are r²SCAN's. In, Ga and Zn count as bonded to O within 2.65, 2.35 and 2.5 Å, and to H within 2.45, 2.2 and 2.25. A bond to O is broken or made if it passes that by 0.15 Å on both sides. Coordinates are in Å from the O, the vacant site, the H or the middle of two H.", "film's_making": "The film is modelled by 8 cubic, periodic and stoichiometric cells of 168 atoms, with no surface and no hydrogen of their own. A learned potential cooled each from a melt, at 10 K/ps from 1,900 to 700 K, at no pressure. r²SCAN relaxed the cells to zero pressure, though a cube keeps a shear stress of about 1 GPa, and aged them: it put a vacancy (neutral, and +2) or a proton at each O, or a hydride beside each metal atom, relaxed, undid that and relaxed again, and kept any form that was over 0.04 eV lower with no O–O or metal–metal bond. A wider search can still find lower ones. A sputtered or ALD film isn't made so, and its structure may differ.", "known_errors": "At 34 sites r²SCAN's search was repeated with twice the effort and another seed. Of their 50 lowest barriers, 37 stayed within 0.05 eV. The rest moved by a median of 24%, and three several-fold, mostly as the defect began in another form. At the full cutoff and with opposite finite differences, 12 hops' r²SCAN prefactors moved by 0.08 of a decade (root mean square; 20%), but the harmonic approximation itself wasn't tested. Converged again in cells eight times as large, in r²SCAN at the lower cutoff, 61 barriers moved by 0.10 eV (root mean square; 12% of their mean), and most where the defect rearranges the film widely. Nine more had saddles whose filled level lay over r²SCAN's conduction edge or within 0.3 eV of it, and at least four of those ionised. Even with their electrons kept at the defect, the nine fell by 25% on average (17% in HSE06 at those structures), and two by over 75%. At the same structures, 31 r²SCAN barriers differed in VASP by 0.05 eV (root mean square; 6%). Against the RPA at the same structures, 36 barriers of defects with H were on average 12% lower in r²SCAN, and 7 to 8% in HSE06 and DD-PBE0, while HISS's scattered by 12%. For 24 of bare vacancies, the root mean square difference was 5% in HSE06 and DD-PBE0, 10% in r²SCAN and 14% in HISS. ", "lab_check": "We found no measurement of single hops in a film, or of H⁻'s, so only H⁺'s long-range diffusion was tested. For H⁺ in crystalline In₂O₃, HSE06's diffusivity at 450 °C was 6 times the measured one, within our bar of 30 times, but its activation energy was 44% (0.21 eV) too high, which misses our bar of 25%. In amorphous InGaZnO₄, HSE06's diffusivity (a geometric mean of eight cells) was off from four measured ones by a factor of 12 (from the logarithms' root mean square), within the bar of 30, being about 12 times too low at 100 °C and 19 times too high at 400. Its activation energy was 54% (0.44 eV) over the slope through those four, which misses the bar of 25%, and the other methods' were 46 to 68% over. The search was widened after the first comparison, in which HSE06 had a factor of 14 and 61%. The four are from one study, by way of a later paper's figure, of films rich in H whose ratio we took to be 1:1:1, and don't lie on one line: deuterium's slope up to 200 °C is 0.89 eV, and H's from 300 °C is 1.29. In crystalline ZnO, where we set no bar as measured slopes disagree, HSE06's diffusivity at 300 °C was about 85 times two measured ones, which traps may lower. Models of films' anneals and transistors' drift that were built on like calculations have missed their tests against measurements.", "cell": {"atoms": "In24 Ga24 Zn24 O96", "side_Å": 12.85, "film's_density_g/cm³": 5.84}, "site": "cell 7, site 145, an O that was chosen at random, apart from its cell's others", "charges": [{"charge": "+1", "start": {"hydrogen_is": "a hydroxyl", "hydrogen": [{"nearest_O_Å": 0.978, "next_O_Å": 1.96, "between_those_O_Å": 2.8, "nearest_O's_metals": "Ga at 1.85 Å (4 O), Zn at 1.99 Å (5 O)", "Bader_charge_e": 0.63}]}, "search": "33 relaxations at neighbouring places, 87 NEBs and 91 saddles", "hops": [{"hop": "the proton moves to another O", "saddles_on_the_way": 2, "H_moves_Å": [1.88], "film's_change": {"furthest_move": "O by 1.05 Å", "move_over_0.5_Å": "5 O, 1 In and 1 Zn", "bonds_broken": "2 In–O and 3 Zn–O", "bonds_made": "4 In–O and 3 Zn–O"}, "saddle": {"its_unstable_mode_moves_most": "H", "hydrogen": [{"nearest_O_Å": 1.234, "next_O_Å": 1.26, "between_those_O_Å": 2.48, "nearest_O's_metals": "Ga at 1.85 Å (4 O), Zn at 2.06 Å (4 O), In at 2.38 Å (6 O)", "Bader_charge_e": 0.62}], "atoms_within_3.5_Å_of_the_moving_H_xyz": "H 0.00 0.00 0.00; O 0.64 1.04 0.16; O -0.92 -0.85 -0.18; Ga -0.52 2.09 -0.81; O -1.05 1.04 -2.19; In 0.16 -2.61 -0.60; O 1.23 -1.40 -1.95; O 1.28 -2.10 1.22; Ga -2.18 -0.36 -1.64; In -0.51 1.73 2.13; Zn -2.41 -1.15 1.16; O -1.82 2.40 0.48; O -1.64 -0.15 2.60; Zn 2.55 1.81 0.23; O 0.81 0.58 3.29; O -3.45 -0.01 -0.22", "imaginary_wavenumber_cm⁻¹": 1114}, "end": {"hydrogen_is": "a hydroxyl", "hydrogen": [{"nearest_O_Å": 0.989, "next_O_Å": 1.92, "between_those_O_Å": 2.89, "nearest_O's_metals": "Ga at 2.05 Å (5 O), Zn at 2.08 Å (4 O), In at 2.13 Å (6 O)", "Bader_charge_e": 0.62}]}, "end_over_the_start_eV": {"r²SCAN": 0.36, "HSE06": 0.4, "DD-PBE0": 0.4, "HISS": 0.36, "HSE06, relaxed": 0.4}, "barrier_eV": {"r²SCAN": 0.62, "HSE06": 0.71, "DD-PBE0": 0.73, "HISS": 0.79, "HSE06, relaxed": 0.72}, "barrier's_range_across_methods": {"eV": 0.17, "percent_of_their_mean": 23}, "zero-point_change_eV": -0.14, "rates": {"100 °C": {"prefactor_THz": 970.0, "log10_of_the_rate_per_second": {"r²SCAN": 6.6, "HSE06": 5.4, "DD-PBE0": 5.2, "HISS": 4.3, "HSE06, relaxed": 5.2}, "range_in_decades": 2.3, "H's_rate_over_D's": 5.1}, "250 °C": {"prefactor_THz": 230.0, "log10_of_the_rate_per_second": {"r²SCAN": 8.4, "HSE06": 7.6, "DD-PBE0": 7.3, "HISS": 6.7, "HSE06, relaxed": 7.4}, "range_in_decades": 1.6, "H's_rate_over_D's": 3.2}, "400 °C": {"prefactor_THz": 110.0, "log10_of_the_rate_per_second": {"r²SCAN": 9.4, "HSE06": 8.8, "DD-PBE0": 8.6, "HISS": 8.1, "HSE06, relaxed": 8.6}, "range_in_decades": 1.3, "H's_rate_over_D's": 2.5}}}, {"hop": "the proton moves to another O", "saddles_on_the_way": 3, "at_the_highest": "a rearrangement on the way", "H_moves_Å": [2.82], "film's_change": {"furthest_move": "In by 2.10 Å", "move_over_0.5_Å": "2 In and 5 O", "bonds_broken": "4 In–O, 1 Ga–O and 3 Zn–O", "bonds_made": "4 In–O and 3 Zn–O"}, "saddle": {"its_unstable_mode_moves_most": "In", "hydrogen": [{"nearest_O_Å": 0.973, "next_O_Å": 2.15, "between_those_O_Å": 2.91, "nearest_O's_metals": "Ga at 1.90 Å (4 O), Zn at 2.04 Å (5 O)", "Bader_charge_e": 0.58}], "atoms_within_3.5_Å_of_the_moving_H_xyz": "H 0.00 0.00 0.00; O -0.30 0.40 0.83; O -0.16 -1.97 -0.84; Ga -1.91 1.30 0.36; Zn 1.37 1.36 1.52; In -0.86 -2.24 1.01; O 0.37 1.05 -2.38; O -2.53 0.24 -0.98; In -0.35 -0.89 -2.58; O 2.17 -2.03 0.79; Zn 2.91 0.08 -1.20; O 1.95 -1.28 -2.16; O 3.11 0.64 0.56; Ga 1.62 -2.68 -0.86; O -1.47 2.89 -0.53; O -2.71 -1.61 1.08; O 1.86 -0.01 2.87; O 1.24 3.16 0.48", "imaginary_wavenumber_cm⁻¹": 94}, "end": {"hydrogen_is": "a hydroxyl", "hydrogen": [{"nearest_O_Å": 0.968, "next_O_Å": 2.56, "between_those_O_Å": 3.04, "nearest_O's_metals": "Zn at 2.06 Å (4 O), In at 2.18 Å (6 O), In at 2.26 Å (5 O)", "Bader_charge_e": 0.59}]}, "end_over_the_start_eV": {"r²SCAN": 0.52, "HSE06": 0.45, "DD-PBE0": 0.42, "HISS": 0.24, "HSE06, relaxed": 0.43}, "barrier_eV": {"r²SCAN": 1.17, "HSE06": 1.07, "DD-PBE0": 1.04, "HISS": 0.88, "HSE06, relaxed": 1.05}, "barrier's_range_across_methods": {"eV": 0.29, "percent_of_their_mean": 28}, "zero-point_change_eV": 0.05, "other_saddles_that_slow_it": [{"over_r²SCAN's_highest_eV": {"r²SCAN": -0.21, "HSE06": -0.15, "DD-PBE0": -0.13, "HISS": -0.05}, "imaginary_wavenumber_cm⁻¹": 993, "zero-point_change_eV": -0.08, "prefactor_THz": {"100 °C": 9.9, "250 °C": 3.3, "400 °C": 1.8}}], "rates": {"100 °C": {"prefactor_THz": 0.79, "log10_of_the_rate_per_second": {"r²SCAN": -3.9, "HSE06": -2.5, "DD-PBE0": -2.1, "HISS": 0.0, "HSE06, relaxed": -2.3}, "range_in_decades": 3.9, "H's_rate_over_D's": 1.0}, "250 °C": {"prefactor_THz": 1.1, "log10_of_the_rate_per_second": {"r²SCAN": 0.7, "HSE06": 1.8, "DD-PBE0": 2.1, "HISS": 3.5, "HSE06, relaxed": 1.9}, "range_in_decades": 2.8, "H's_rate_over_D's": 1.0}, "400 °C": {"prefactor_THz": 1.3, "log10_of_the_rate_per_second": {"r²SCAN": 3.3, "HSE06": 4.1, "DD-PBE0": 4.3, "HISS": 5.4, "HSE06, relaxed": 4.2}, "range_in_decades": 2.1, "H's_rate_over_D's": 1.0}}, "notes": ["Its rates, and H's over D's (in r²SCAN), count the other saddle given too, while the barrier and the prefactor beside them are those of r²SCAN's highest alone. A height over it is from single points at both saddles, as the search left them, with spin tested only at a narrow gap. Relaxed HSE06 takes HSE06's."]}, {"hop": "the proton moves to another O", "saddles_on_the_way": 3, "H_moves_Å": [2.68], "film's_change": {"furthest_move": "In by 1.67 Å", "move_over_0.5_Å": "3 In, 2 Zn and 8 O", "bonds_broken": "5 In–O, 2 Ga–O and 3 Zn–O", "bonds_made": "5 In–O, 1 Ga–O and 4 Zn–O"}, "saddle": {"its_unstable_mode_moves_most": "H", "hydrogen": [{"nearest_O_Å": 1.164, "next_O_Å": 1.33, "between_those_O_Å": 2.49, "nearest_O's_metals": "Zn at 1.92 Å (4 O), In at 2.16 Å (6 O), In at 2.28 Å (5 O)", "Bader_charge_e": 0.61}], "atoms_within_3.5_Å_of_the_moving_H_xyz": "H 0.00 0.00 0.00; O -0.37 -0.43 -1.02; O 0.39 0.71 1.06; Zn -1.41 1.15 -1.36; In 1.91 1.76 -0.25; O -0.05 2.51 -0.75; O 2.35 0.01 -1.25; O -2.23 1.34 0.65; Ga -0.73 2.41 1.15; Zn 0.19 -0.26 2.80; Zn 2.32 -1.63 -0.07; In -1.05 -2.46 -1.32; In 0.98 -0.35 -2.86; Ga -2.67 -0.30 1.45; O -1.50 -1.38 2.40; O 1.20 -2.86 -1.01", "imaginary_wavenumber_cm⁻¹": 792}, "end": {"hydrogen_is": "a hydroxyl", "hydrogen": [{"nearest_O_Å": 0.983, "next_O_Å": 1.89, "between_those_O_Å": 2.84, "nearest_O's_metals": "Zn at 2.03 Å (5 O), Ga at 2.18 Å (5 O), In at 2.36 Å (5 O)", "Bader_charge_e": 0.59}]}, "end_over_the_start_eV": {"r²SCAN": 0.75, "HSE06": 0.69, "DD-PBE0": 0.67, "HISS": 0.54, "HSE06, relaxed": 0.66}, "barrier_eV": {"r²SCAN": 1.18, "HSE06": 1.16, "DD-PBE0": 1.15, "HISS": 1.09, "HSE06, relaxed": 1.17}, "barrier's_range_across_methods": {"eV": 0.08, "percent_of_their_mean": 7}, "zero-point_change_eV": -0.1, "other_saddles_that_slow_it": [{"over_r²SCAN's_highest_eV": {"r²SCAN": 0.0, "HSE06": -0.09, "DD-PBE0": -0.11, "HISS": -0.21}, "imaginary_wavenumber_cm⁻¹": 94, "zero-point_change_eV": 0.05, "prefactor_THz": {"100 °C": 0.79, "250 °C": 1.1, "400 °C": 1.3}}], "rates": {"100 °C": {"prefactor_THz": 200.0, "log10_of_the_rate_per_second": {"r²SCAN": -4.0, "HSE06": -2.5, "DD-PBE0": -2.2, "HISS": -0.6, "HSE06, relaxed": -2.7}, "range_in_decades": 3.4, "H's_rate_over_D's": 1.0}, "250 °C": {"prefactor_THz": 90.0, "log10_of_the_rate_per_second": {"r²SCAN": 0.7, "HSE06": 1.8, "DD-PBE0": 2.0, "HISS": 3.2, "HSE06, relaxed": 1.6}, "range_in_decades": 2.4, "H's_rate_over_D's": 1.0}, "400 °C": {"prefactor_THz": 58.0, "log10_of_the_rate_per_second": {"r²SCAN": 3.3, "HSE06": 4.1, "DD-PBE0": 4.3, "HISS": 5.3, "HSE06, relaxed": 4.0}, "range_in_decades": 1.9, "H's_rate_over_D's": 1.0}}, "notes": ["Its rates, and H's over D's (in r²SCAN), count the other saddle given too, while the barrier and the prefactor beside them are those of r²SCAN's highest alone. A height over it is from single points at both saddles, as the search left them, with spin tested only at a narrow gap. Relaxed HSE06 takes HSE06's."]}], "notes": ["The search ended while the defect was still finding lower forms, so few of this one's hops were tried."]}, {"charge": "−1", "start": {"hydrogen_is": "H on metal", "hydrogen": [{"nearest_O_Å": 2.538, "its_metals": "Zn at 1.63 Å (3 O), Zn at 1.68 Å (4 O)", "Bader_charge_e": -0.44}]}, "search": "22 relaxations at neighbouring places, 14 NEBs and 22 saddles", "ionising": "It can give electrons to the conduction band, as it becomes a hydroxyl. In r²SCAN the lowest such way found has its top 1.19 eV over the start. That is only an upper bound, and has no rate, since the band lies well over its true edge at this k-point.", "hops": [{"hop": "H moves among the metals", "saddles_on_the_way": 1, "H_moves_Å": [3.54], "film's_change": {"furthest_move": "O by 1.94 Å", "move_over_0.5_Å": "4 O and 1 Zn", "bonds_broken": "2 In–O and 2 Zn–O", "bonds_made": "4 Zn–O"}, "saddle": {"its_unstable_mode_moves_most": "H", "hydrogen": [{"nearest_O_Å": 2.303, "its_metals": "Zn at 1.82 Å (4 O), In at 2.00 Å (5 O), Zn at 2.08 Å (4 O)", "Bader_charge_e": -0.46}], "atoms_within_3.5_Å_of_the_moving_H_xyz": "H 0.00 0.00 0.00; Zn 0.30 -1.54 -0.93; In -0.06 1.66 -1.10; Zn -1.40 -0.46 1.46; O -1.69 1.38 0.73; O 1.36 -1.76 0.72; O 0.38 -0.04 -2.35; O 0.09 0.68 2.49; In 1.99 -0.01 1.86; Ga -0.52 2.37 1.89; O 0.36 3.07 0.41; O -0.84 -1.86 2.75; O -3.04 -1.35 1.03", "imaginary_wavenumber_cm⁻¹": 294}, "end": {"hydrogen_is": "H on metal", "hydrogen": [{"nearest_O_Å": 2.681, "its_metals": "In at 1.89 Å (5 O), In at 1.90 Å (5 O)", "Bader_charge_e": -0.47}]}, "end_over_the_start_eV": {"r²SCAN": -0.19, "HSE06": -0.29, "DD-PBE0": -0.3, "HISS": -0.33, "HSE06, relaxed": -0.29}, "barrier_eV": {"r²SCAN": 1.11, "HSE06": 0.98, "DD-PBE0": 0.98, "HISS": 0.99, "HSE06, relaxed": 0.98}, "barrier's_range_across_methods": {"eV": 0.13, "percent_of_their_mean": 13}, "zero-point_change_eV": -0.03, "rates": {"100 °C": {"prefactor_THz": 47.0, "log10_of_the_rate_per_second": {"r²SCAN": -1.3, "HSE06": 0.4, "DD-PBE0": 0.4, "HISS": 0.3, "HSE06, relaxed": 0.5}, "range_in_decades": 1.7, "H's_rate_over_D's": 1.7}, "250 °C": {"prefactor_THz": 41.0, "log10_of_the_rate_per_second": {"r²SCAN": 3.0, "HSE06": 4.2, "DD-PBE0": 4.2, "HISS": 4.1, "HSE06, relaxed": 4.2}, "range_in_decades": 1.2, "H's_rate_over_D's": 1.5}, "400 °C": {"prefactor_THz": 38.0, "log10_of_the_rate_per_second": {"r²SCAN": 5.3, "HSE06": 6.2, "DD-PBE0": 6.2, "HISS": 6.2, "HSE06, relaxed": 6.3}, "range_in_decades": 1.0, "H's_rate_over_D's": 1.4}}}]}], "note_on_the_runs": "A run of rough relaxations has up to four, with the time of all and the steps of the longest.", "run_times": ["rough r²SCAN relaxations of a search, in our DFT code, 12 runs (169 atoms): 115 to 522 s each on 8 vCPUs (AMD EPYC, Intel Xeon).", "rough r²SCAN bands, with their saddles and descents, in our DFT code, 101 runs (169 atoms): 66 to 2,191 s each on 8 vCPUs (AMD EPYC, Intel Xeon).", "rough r²SCAN relaxations of a search, in our DFT code, 3 runs (169 atoms): 286 to 993 s each on 4 vCPUs (AMD EPYC, Intel Xeon).", "r²SCAN saddle search and single point, in our DFT code, 5 runs (169 atoms): 177 to 325 s each on 8 vCPUs (AMD EPYC).", "single points in HSE06, DD-PBE0, HISS, with the search for lower states, in our DFT code, 5 runs (169 atoms): 43 to 51 s each on one H100.", "HSE06 saddle search and single point, in our DFT code, 3 runs (169 atoms): 31 to 39 s each on one H100.", "r²SCAN relaxation and single point, in our DFT code, 4 runs (169 atoms): 196 to 254 s each on 8 vCPUs (AMD EPYC).", "HSE06 relaxation and single point, in our DFT code, 2 runs (169 atoms): 27 to 29 s each on one H100.", "the whole cell's rough r²SCAN force constants, by finite differences, in our DFT code, 5 runs (169 atoms): 186 to 250 s each on one H100.", "single points in HSE06, DD-PBE0, HISS, with the search for lower states, in our DFT code, 3 runs (169 atoms): 45 to 46 s each on one H200.", "HSE06 relaxation and single point, in our DFT code, 2 runs (169 atoms): 20 to 28 s each on one H200.", "HSE06 saddle search and single point, in our DFT code (169 atoms): 36 s on one H200.", "the whole cell's rough r²SCAN force constants, by finite differences, in our DFT code, 2 runs (169 atoms): 157 to 199 s each on one H200.", "single points in r²SCAN, HSE06, DD-PBE0, HISS, with the search for lower states, in our DFT code, 3 runs (169 atoms): 42 to 60 s each on one H100."]}